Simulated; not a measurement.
{"formula": "Ti2GeSi", "space_group": "P2_1/m", "property": "dilute substitutional solute", "of": {"solute": "As"}, "method": {"name": "r²SCAN supercell, relaxed in a fixed cell and corrected for its strain", "program": "dft", "known_error": "In pure non-magnetic metals, plain r²SCAN missed 22 measured heats of solution by 0.13 eV on average and up to 0.5, 32 changes of volume by 0.6 Å³ and up to 3.8, with transition metals' the worst, and 18 bindings with a vacancy by 0.07 eV and up to 0.2, and all three heats at saturation were 0.3 to 0.7 eV too high; no compound was checked."}, "notes": ["One atom of As took the place of one of Ge or Si or Ti in a supercell of 64 atoms that repeats every 10.1 Å, and the atoms were relaxed in the fixed cell. Each of four unlike sites was calculated.", "No site between the atoms was calculated. Each relaxation kept its starting symmetry, so a lower form with less would have been missed. Zero-point motion and the entropy of vibrations are left out.", "An element's sites are numbered in the order in which the structure lists them."], "values": {"replaces": "Ge", "heat_of_solution_from_its_element_eV": -0.16, "chemical_potential_of_the_replaced_atom_for_that_heat_from_its_element_eV": 0.0, "heat_of_solution_at_saturation_eV": 0.64, "change_of_volume_Å3_per_solute_atom": 0.1}, "structure": {"cell": {"a": 5.04, "b": 3.675, "c": 6.623, "beta": 90.23}, "sites": [["Ti", "2e", 0.126, 0.25, 0.1672], ["Ti", "2e", 0.3637, 0.25, 0.6872], ["Ge", "2e", 0.8379, 0.25, 0.5505], ["Si", "2e", 0.6421, 0.25, 0.043]], "relaxed_in": "r²SCAN", "starting_structure": "an ordered model of a disordered alloy, made by putting other elements into a structure from the Materials Project or the Crystallography Open Database and relaxing it with the learned potential PET-OMat"}, "ground_state": {"method": "r²SCAN", "program": "dft", "energy_above_hull_meV_per_atom": 15, "magnetic_order": "none"}, "notes_on_the_results": {"notes": ["Its heat of solution on Ge is −0.16 eV, counted from black As (space group Cmce, not its usual form), so dissolving it gives off heat. That is for the growth of the host that favours the solute most, with a chemical potential, counted from the element at 0 K, of 0.00 eV for Ge, in equilibrium with solid Ti₅Ge₄ from the Materials Project and solid TiSi from the Materials Project. It would be −0.01 eV on Si, 2.33 eV on Ti1 and 2.67 eV on Ti2, in the growth that favours each. At saturation the heat on Ge is 0.64 eV, with chemical potentials, counted from the elements at 0 K, of −0.80 eV for As and 0.00 eV for Ge, in equilibrium with elemental Ge, solid TiSi from the Materials Project and solid Ti₅Si₂As₂ from Alexandria. That heat depends on how stable solid Ti₅Si₂As₂ really is, for which only a predicted structure was used. The higher that is, the less dissolves.", "Relaxing moves the nearest atoms: 2 Ge by 0.06 Å outwards on average; 7 Ti by 0.02 Å inwards on average. By the cell's stress and the host's bulk modulus, each atom of As would hardly change the crystal's volume, by 0.1 Å³. No moment was put on the solute."]}, "run_times": {"this_property": ["Choice of a supercell: 3 s on 16 vCPUs (AMD EPYC).", "r²SCAN single point, 11 runs: from 10 s (8 atoms, 1,152 k-points) to 3.0 min (64 atoms, 144 k-points) on 16 vCPUs (AMD EPYC), summing to 16 min.", "r²SCAN relaxation in a fixed cell, 8 runs (64 atoms, 18 k-points): from 46 s (4 steps) to 94 s (8 steps) on 16 vCPUs (AMD EPYC), summing to 8.3 min.", "Together these used 6.6 vCPU-hours.", "Its runs, timed or not, include those on the perfect crystal, but not any shared ones behind its elements' energies and its competing phases."]}}